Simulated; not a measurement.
{"material": "amorphous Al₅₀Ti₅₀ oxide", "family": "amorphous high-κ oxides", "design": {"base": "Al", "second": "Ti", "second_percent": 50, "third": null, "third_percent": 0, "fourth": null, "fourth_percent": 0, "nitrogen": 0}, "nominal_atomic_percent": {"Al": 18.18, "O": 63.64, "Ti": 18.18}, "method": "The learned potential PET-MAD-S 1.6 cooled 6 melts of about 99 atoms (starting temperature 3100 to 3400 K) at 67 to 75 K/ps, with its pressure corrected to DFT's, to 45% of their starting temperature, and then to 300 K in a few ps. r²SCAN+rVV10 then relaxed each glass's atoms and volume at 0 K. Springs kept the hot anions from pairing. So fast a quench leaves more disorder than a real glass has, and the composition may really crystallise or unmix. VASP then calculated the cells in r²SCAN+rVV10 at one k-point, without spin. A cell counts as relaxed if no force is over 0.15 eV/Å. A learned potential proposes how the ions follow a strain or a field, and directions in which it slides are pinned. That can leave one cell's modulus a fifth too high. The moduli are Voigt's averages, an upper bound. Neighbours are counted within 1.32 times the cation's usual distance to its three nearest anions, and their means are over the cations. The mean bond length averages each kind of bond's median. The formation energy is from the elements' crystals and molecules, whose runs had their own cutoff and k-meshes, with no correction. The electrons' responses are plain r²SCAN's. The spectrum is of independent electrons on a finer mesh, with the empty bands raised by HSE06's shift. Tauc's line is fitted where α is 30,000 to 200,000 per cm, and no gap is given where it ends well below the cells' lowest transitions. The index is at 633 nm, from ε∞ in a finite field, with that spectrum's dispersion.", "check_against_measurements": {"summary": "Against measurements on dense films and bulk glasses of oxides and oxynitrides, this method's mean error, and its root-mean-square error in a change, were: density 1% low and 5% (45 cases); Young's modulus 18% low and 21% (29 cases); index 1% high and 3% (34 cases); dielectric constant κ 3% low and 37% (76 cases); Tauc gap 13% low and 23% (31 cases, and 1 with no value). Over amorphous materials of all sorts, they were 1% high and 2% for 50 bond lengths, and 1% high and 13% for 53 coordination numbers. No formation energy or thermal conductivity was compared.", "properties": {"density": {"bar": "met", "least_change_taken_as_resolved": "12%"}, "Young's modulus": {"bar": "missed, with an error in a change of 21% (23% among films), against a bar of 11% and 64% for predicting no change", "least_change_taken_as_resolved": "26%"}, "refractive index": {"bar": "missed, with an error in a change of 4.1% among films, against a bar of 3.5% and 19% for predicting no change", "least_change_taken_as_resolved": "7%"}, "dielectric constant κ": {"bar": "missed, with an error in a change of 37% (45% among films), against a bar of 15% and 90% for predicting no change", "least_change_taken_as_resolved": "57%"}, "Tauc gap": {"bar": "missed, with an error in a change of 23%, against a bar of 9% and 39% for predicting no change", "least_change_taken_as_resolved": "26%"}, "mean bond length": {"bar": "missed, with an error in a change of 2.7% among films, against a bar of 2% and 22% for predicting no change", "least_change_taken_as_resolved": "4%"}, "mean coordination number": {"bar": "missed, with an error in a change of 13% (15% among films), against a bar of 10% and 69% for predicting no change", "least_change_taken_as_resolved": "17%"}}}, "density_g_per_cm3": {"mean": 3.682, "standard_error": 0.027, "cells": 6}, "youngs_modulus_gpa": {"mean": 150.343, "standard_error": 8.056, "cells": 6}, "refractive_index": {"mean": 2.106, "standard_error": 0.008, "cells": 4}, "static_dielectric_constant": {"mean": 18.123, "standard_error": 0.418, "cells": 4}, "tauc_gap_ev": {"mean": 4.129, "standard_error": 0.034, "cells": 4}, "mean_coordination": {"mean": 5.296, "standard_error": 0.043, "cells": 6}, "mean_bond_length_angstrom": {"mean": 1.895, "standard_error": 0.003, "cells": 6}, "formation_energy_ev_per_atom": {"mean": -3.257, "standard_error": 0.007, "cells": 6}, "reuss_lower_bound_on_youngs_modulus_gpa": 140.505, "neighbours": {"Al": {"O": {"number": 4.917, "median_distance_angstrom": 1.837}}, "O": {"Al": {"number": 1.405, "median_distance_angstrom": 1.837}, "Ti": {"number": 1.622, "median_distance_angstrom": 1.946}}, "Ti": {"O": {"number": 5.676, "median_distance_angstrom": 1.946}}}, "spectrum": {"note": "Near and below the gap it includes the defect states that so fast a quench leaves.", "photon_energy_ev": [3.1, 3.6, 4.1, 4.6, 5.1, 5.6, 6.1, 6.6, 7.1], "epsilon_2": [0.0, 0.0, 0.021, 0.606, 2.328, 3.728, 4.518, 4.423, 4.078]}, "notes_on_the_results": {"remarks": ["HSE06's highest filled and lowest empty levels at Γ, which may be a defect's, lie 4.15, 3.98, 3.99, 4.11 eV apart in the cells. It puts the six levels on each side of the gap 1.24 eV further apart, on average, than r²SCAN does.", "Tauc's line is fitted to the cells' mean r²SCAN spectrum of independent electrons, raised by that much, where α is 30,000 to 200,000 cm⁻¹. α first reaches 10,000 cm⁻¹ at 4.35 eV and 100,000 cm⁻¹ at 4.80 eV.", "The cells' own indices are 2.109, 2.125, 2.102, 2.088, and those cells' mean density is 3.715 g/cm³."]}, "run_times": ["melt and quench on the learned potential PET-MAD-S 1.6, 6 runs (99 atoms): 3,532 to 7,170 s each on 4 vCPUs (AMD EPYC, Intel Xeon).", "r²SCAN+rVV10 relaxation in VASP, 6 runs (99 atoms): 620 to 3,032 s each on 16 vCPUs (AMD EPYC, Intel Xeon).", "r²SCAN response to a field in VASP, 4 runs (99 atoms): 772 to 1,514 s each on 16 vCPUs (AMD EPYC, Intel Xeon).", "r²SCAN+rVV10 force constants in VASP, 4 runs (99 atoms): 579 to 993 s each on 16 vCPUs (AMD EPYC, Intel Xeon).", "r²SCAN+rVV10 elastic constants in VASP, 6 runs (99 atoms): 749 to 2,638 s each on 16 vCPUs (AMD EPYC, Intel Xeon).", "HSE06 levels in VASP, 4 runs (99 atoms): 141 to 248 s each on 16 vCPUs (AMD EPYC, Intel Xeon).", "r²SCAN optical spectrum in VASP, 4 runs (99 atoms): 389 to 445 s each on 16 vCPUs (AMD EPYC, Intel Xeon)."]}